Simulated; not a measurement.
{"formula": "Hg2(AsO4)F", "space_group": "C2/c", "property": "self-trapping of a carrier as a small polaron", "of": {"carrier": "electron"}, "method": {"name": "r²SCAN supercell at one k-point, searched from several distortions in PBEsol, with the carrier's self-interaction avoided by taking its energy from an orbital of the distorted, neutral cell and its forces from a run with a twentieth of it", "program": "VASP 6.6.1, with our DFT code for the permittivities", "known_error": "In 34 cases in oxides and halides, of which only three were free holes, it agreed with measurement on whether a carrier traps itself."}, "notes": ["A starting distortion around a single atom was calculated for Hg, and for no other element.", "Only a few of the crystal's bonds and sites were distorted, so a trap elsewhere isn't ruled out.", "The values leave out spin–orbit coupling.", "The remaining notes are on the crystal's structure and ground state.", "The gap in r²SCAN is typically 20 to 30% too narrow, by our tests."], "values": {"trapping_energy_eV": 0.0}, "structure": {"cell": {"a": 14.915, "b": 6.748, "c": 11.815, "beta": 124.04}, "sites": [["Hg", "8f", 0.0527, 0.2473, 0.4868], ["Hg", "8f", 0.1518, 0.3871, 0.8414], ["As", "8f", 0.1777, 0.1076, 0.3053], ["O", "8f", 0.0852, 0.0593, 0.1381], ["O", "8f", 0.1358, 0.2995, 0.3575], ["O", "8f", 0.1878, 0.0847, 0.904], ["O", "8f", 0.2034, 0.3414, 0.6752], ["F", "8f", 0.0124, 0.4147, 0.8913]], "relaxed_in": "r²SCAN", "starting_structure": "a guess, made by putting other elements into another crystal's structure, and relaxing or resizing it with learned potentials"}, "ground_state": {"method": "r²SCAN", "program": "our DFT code", "energy_above_hull_meV_per_atom": 0, "magnetic_order": "none"}, "notes_on_the_results": {"notes": ["The supercell has 96 atoms, and its images lie 11.8 Å apart. In that cell, at one mean-value k-point, away from Γ, VASP relaxed three starting distortions with PBEsol, in which none bound the electron, and then the likeliest of them with r²SCAN. In r²SCAN, at that k-point, the undistorted cell's lowest empty orbital is 48% on Hg, 41% on O and 7% on As, counting only what lies within spheres about the atoms, which would miss much of it if it is s-like.", "No self-trapped electron was found. From the likeliest starting structure it spread too far to count as localised in both functionals, even when the forces that it exerts on the atoms were artificially increased. So the trapping energy is given as 0. A large polaron, wider than the cell, isn't ruled out."]}, "run_times": {"this_property": ["Our DFT code, r²SCAN single point (32 atoms, 24 k-points): 27 s on 4 vCPUs (Intel Xeon).", "Our DFT code, r²SCAN single point (32 atoms, 72 k-points): 18 s on 16 vCPUs (Intel Xeon).", "Our DFT code, r²SCAN DFPT Γ-point phonons, permittivity and Born charges with their ground state (32 atoms, 60 k-points, further k-points of its own for the field's response): 14 min on 16 vCPUs (Intel Xeon)."]}}